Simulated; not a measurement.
{"formula": "ZnAs", "space_group": "Pbca", "property": "point defect", "of": {"defect": "Sn on As's site"}, "method": {"name": "DD-RSH-CAM supercell at one k-point, with the atoms held where r²SCAN left them after a search in PBEsol, and corrected for its size", "program": "VASP 6.6.1, with our DFT code for the band gap and the permittivities, and pydefect 0.10.1 for the correction", "known_error": "Four deep acceptors' levels were 0.4 to 1.2 eV deeper than measured."}, "notes": ["Charges from +3 to −1 were calculated, in a supercell of 64 atoms whose images lie 11.4 Å apart. There, at one mean-value k-point, away from Γ, VASP relaxed 16 defect structures with PBEsol, and then, with r²SCAN, the best at each charge that the defect held. A relaxation stops, often at its first step in the second functional, once it is predicted to gain under 4 meV more in the first or 8 meV in the second, and that gain is counted. One that runs out of steps may have up to 50 meV left. The size correction (after Kumagai and Oba) uses a static permittivity of 21 to 25 by axis.", "Only the nearest neighbours are listed, so longer bonds may be left out."], "caution": "Some of these results are doubtful; see the notes after them.", "values": {"host_band_gap_eV": 0.86, "stable_charges": [0, -1], "transition_levels": [{"charges": "0/-1", "above_valence_band_eV": null, "below_conduction_band_eV": null}]}, "structure": {"cell": {"a": 5.676, "b": 7.24, "c": 7.563}, "sites": [["Zn", "8c", 0.0361, 0.1149, 0.1333], ["As", "8c", 0.1367, 0.5738, 0.8991]], "relaxed_in": "r²SCAN", "starting_structure": "a measured one from the Crystallography Open Database"}, "ground_state": {"method": "r²SCAN", "program": "our DFT code", "energy_above_hull_meV_per_atom": 23, "magnetic_order": "none"}, "notes_on_the_results": {"notes": ["VASP then ran DD-RSH-CAM on three of the defect's structures and on the perfect cell, with the atoms held. Those are the states that were stable in r²SCAN or might become so, and the hybrid hasn't tested any other charge. The valence-band top is the perfect cell's highest level, moved by r²SCAN's step from its k-point to the true top, and the gap of 0.9 eV is DD-RSH-CAM's by our DFT code. DD-RSH-CAM's share of exact exchange falls from 100% at short range to 6% at long range, which is the inverse of the crystal's electronic permittivity, and is half way between at 0.4 Å.", "A carrier is widely spread in the hybrid. In so small a cell its exchange with itself and the size correction then make its level too deep, so that isn't settled. In our tests such acceptors came out 0.15 to 0.35 eV deeper than measured.", "As the Fermi level rises through the gap, the defect's charge goes from 0 to −1. (0/−1) isn't settled, and came out 0.06 eV above the valence-band top and 0.80 eV below the conduction-band bottom. No positive state was found to be stable in the gap (though the crossing (+1/0) lies only 0.17 eV inside the valence band).", "Counting from the valence-band top, the study from r²SCAN's energies, in HSE06's gap of 0.9 eV, has (0/−1) shallow, under 0.01 eV from the valence-band top by a hydrogen-like model.", "At a charge of −1, it has 4 Zn at 2.57 to 2.69 Å and 1 As at 2.63 Å, where As had 1 As at 2.43 Å and 4 Zn at 2.47 to 2.66 Å. At a charge of 0, with one unpaired electron and 30% of the atoms' spin on one Sn, it has 4 Zn at 2.59 to 2.74 Å and 1 As at 2.62 Å, where As had 1 As at 2.43 Å and 4 Zn at 2.47 to 2.66 Å.", "At a charge of 0 a carrier has a wide orbital, which in so small a cell gains up to 0.11 eV too much by exchange with itself, so it may be bound that much less.", "The remaining notes are on the crystal's structure and ground state.", "At its size, the gap in r²SCAN is typically 20 to 40% too narrow, by our tests, and can be under half the real one."]}, "run_times": {"this_property": ["Our DFT code, r²SCAN DFPT permittivity and Born charges with their ground state (16 atoms, 72 k-points, 336-point k-mesh for the density and further k-points of its own for the field's response): 2.2 min on 16 vCPUs (Intel Xeon).", "Our DFT code, RPA@r²SCAN dielectric matrix at one q-point with its ground state (16 atoms, 2 k-points, 1,297 empty bands, 150 eV screening cutoff): 53 s on 16 vCPUs (AMD EPYC).", "Our DFT code, DD-RSH-CAM single point (16 atoms, 54 k-points): 2.0 min on 16 vCPUs (AMD EPYC).", "Our DFT code, DD-RSH-CAM's screened stand-in single point with band energies (16 atoms, 54 k-points, bands at 7 k-points): 6.1 min on 16 vCPUs (AMD EPYC).", "Our DFT code, r²SCAN single point (16 atoms, 36 k-points): 6 s on 4 vCPUs (Intel Xeon 6975P-C).", "Our DFT code, HSE06 single point with band energies (16 atoms, 54 k-points, bands at 7 k-points): 4.7 min on 16 vCPUs (AMD EPYC).", "Our DFT code, r²SCAN single point with band energies (16 atoms, 64 k-points, bands at 4 k-points): 10 s on 4 vCPUs (Intel Xeon 6975P-C).", "Our DFT code, r²SCAN DFPT Γ-point phonons, permittivity and Born charges with their ground state (16 atoms, 72 k-points, 336-point k-mesh for the density and further k-points of its own for the field's response): 9 s on one H100 GPU.", "pydefect, finite-size charge corrections, 20 runs: 2 to 3 s each on 4 vCPUs (AMD EPYC), summing to 48 s.", "Its runs, timed or not, include those on the perfect crystal, and the semilocal search for the defect's structures."]}}